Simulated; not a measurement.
{"formula": "RbMnNpS4", "space_group": "P2_1/m", "property": "relaxed structure and formation energy", "method": {"name": "r²SCAN+rVV10", "program": "dft", "known_error": "On compounds of Pa to Cm in our tests, with or without rVV10, it missed over 50 measured formation enthalpies by 0.07 to 0.08 eV per atom and 147 volumes by 2.2% on average."}, "notes": ["A learned potential took the relaxation's first steps, and DFT finished it. No distortion of lower symmetry was looked for, except any that an order of spins or orbitals brings, so the crystal may be unstable against one.", "The values with spin–orbit coupling rest on a further run, with no atom moved and the spins started along c. All the others leave it out. With Pa to Cm we haven't tested the coupling's effect on the formation energy against measurement, and it can differ much between functionals and between programs.", "The hull is built from a list of measured and predicted phases of these elements, in the same method. Most of those were relaxed by a learned potential and then loosely by DFT, which in a few left the potential's cell as it was.", "In our tests the cohesive energies of 22 transition metals missed by 0.4 eV per atom on average, and a compound carries its elements' errors in proportion.", "In our tests the cohesive energies of Th to Cm missed by up to 1 eV per atom.", "A label such as S1 counts that element's sites, in the structure's order.", "Our list of phases has no other structure of this formula, so none was compared.", "A partly filled 5f shell has several states in r²SCAN, and a calculation can end in one that is up to 0.1 eV per atom above the lowest, with another gap and another ranking of the magnetic orders.", "The moments on neptunium are the spins alone, without the orbital moment, which opposes the spin and is usually as large or larger. The real moments on neptunium, and their order, may be quite different, or they may vanish.", "Neptunium has no stable isotope, so this crystal is radioactive.", "r²SCAN+rVV10 can give a metal moments that are too large, or that the real one lacks, and can choose the wrong order."], "caution": "Some of these results are doubtful; see the notes after them.", "values": {"formation_energy_eV_per_atom": -1.414, "energy_above_hull_meV_per_atom": 84, "cohesive_energy_eV_per_atom": 4.49, "band_gap_eV": 0.0, "states_at_fermi_level_per_eV_per_atom": 0.13, "unenhanced_sommerfeld_coefficient_mJ_per_K2_per_mol_of_atoms": 0.31, "density_g_per_cm3": 4.86, "volume_Å3_per_atom": 24.67, "magnetic_order": "ferromagnetic", "kind_of_order_is_decided_in_this_method": false, "net_moment_μB_per_formula_unit": 7.0, "formation_energy_with_spin_orbit_eV_per_atom": -1.402, "band_gap_with_spin_orbit_eV": 0.0, "states_at_fermi_level_with_spin_orbit_per_eV_per_atom": 0.13, "dimensions_of_bonding": 3, "is_polar": false, "nearest_neighbours_Å": {"Mn–S": 2.22, "Np–S": 2.72, "Rb–S": 3.26}, "neighbours": {"Rb": "8 S at 3.26 to 3.58 Å [1 more S at 4.21 Å]", "Mn": "4 S at 2.22 Å and 1 Np at 3.29 Å [MnS₄ tetrahedron, angles 94 to 118°]", "Np": "8 S (6 at 2.72 to 2.82 and 2 at 3.35 Å) and 1 Mn at 3.29 Å", "S1": "1 Mn at 2.22 Å, 1 Np at 2.72 Å and 3 Rb (1 at 3.35 and 2 at 3.37 Å)", "S2": "1 Mn at 2.22 Å, 3 Np (1 at 2.76 and 2 at 3.35 Å) and 1 Rb at 3.26 Å", "S3": "1 Mn at 2.22 Å, 2 Np at 2.79 and 2.82 Å and 2 Rb at 3.45 and 3.58 Å"}, "shortest_distances_of_other_pairs_Å": {"Rb–Mn": 3.81}, "lowest_mixture_of_other_formulas": [{"formula": "RbNp2S6", "space_group": "Immm", "share_of_atoms": 0.468, "formation_energy_eV_per_atom": -1.56, "structure_is_from": "OQMD"}, {"formula": "Rb2Mn3S4", "space_group": "Ibam", "share_of_atoms": 0.409, "formation_energy_eV_per_atom": -1.315, "structure_is_from": "the Materials Project"}, {"formula": "Np3S5", "space_group": "Pnma", "share_of_atoms": 0.104, "formation_energy_eV_per_atom": -2.07, "structure_is_from": "the Materials Project"}, {"formula": "MnS2", "space_group": "P-3m1", "share_of_atoms": 0.019, "formation_energy_eV_per_atom": -0.8, "structure_is_by_analogy": true}], "energy_above_that_mixture_meV_per_atom": 84}, "structure": {"cell": {"a": 6.425, "b": 6.272, "c": 9.091, "beta": 109.48}, "sites": [["Rb", "2e", 0.2396, 0.25, 0.4426], ["Mn", "2e", 0.7213, 0.25, 0.8259], ["Np", "2e", 0.2645, 0.25, 0.9495], ["S", "2e", 0.9273, 0.25, 0.6724], ["S", "2e", 0.9297, 0.25, 0.0759], ["S", "4f", 0.4757, 0.5094, 0.793]], "relaxed_in": "r²SCAN+rVV10", "before_relaxation": {"source": "a calculated one from the Alexandria database", "space_group": "P2_1/m", "cell": {"a": 6.471, "b": 6.353, "c": 9.171, "beta": 108.56}, "sites": [["Rb", "2e", 0.2361, 0.25, 0.442], ["Mn", "2e", 0.7239, 0.25, 0.8353], ["Np", "2e", 0.2689, 0.25, 0.9488], ["S", "2e", 0.9333, 0.25, 0.6846], ["S", "2e", 0.9401, 0.25, 0.0756], ["S", "4f", 0.4822, 0.5097, 0.8023]]}}, "notes_on_the_results": {"notes": ["The states at the Fermi level are averaged over about 0.1 eV. Its bands overlap so little that this average may be what gives it most of them, so they and the Sommerfeld coefficient are only rough.", "Through its 4 S, Mn shares edges with 4 Np. Through its 8 S, Np shares edges with 4 Mn and 4 Np, and corners with 2 Np. That count leaves out Rb.", "The formation energy is relative to bcc Rb, antiferromagnetic δ-Mn (lower in r²SCAN+rVV10 than its usual form), α-Np and orthorhombic S₈.", "The magnetic order is undecided, since the lowest states are too close to rank with confidence.", "It has no gap, as the valence and conduction bands overlap, by at least 0.05 eV. r²SCAN puts the filled 5f levels of neptunium too high and the empty ones too low, which can close a gap, and then makes its magnetic order unreliable.", "With spin–orbit coupling it has no gap, as the valence and conduction bands, of both spins together, overlap by at least 0.03 eV. Without it there is none, as they overlap by at least 0.05 eV. The two overlaps come from different k-points, so a change in them needn't all be the coupling's.", "Its bands, in r²SCAN+rVV10, touch or overlap only slightly, and that functional can close a real gap."]}, "run_times": {"relaxation_and_ground_state": ["The learned potential PET-OMat, first guess at the structure, which DFT may not use (14 atoms): 9 s on 4 vCPUs (Intel Xeon).", "r²SCAN+rVV10 single point (14 atoms, 24 k-points, spin-polarised): 43 s on 4 vCPUs (AMD EPYC).", "r²SCAN+rVV10 single point, 27 runs (spin-polarised): from 29 s (28 atoms, 80 k-points, light settings) to 20 min (28 atoms, 72 k-points, light settings) on 16 vCPUs, summing to 59 min.", "r²SCAN+rVV10 relaxation (14 atoms, 120 k-points, spin-polarised, 8 steps): 5.0 min on 16 vCPUs (Intel Xeon).", "r²SCAN+rVV10 single point with band energies, 4 runs (14 atoms, 280 k-points, spin-polarised): from 55 s (bands at 28 k-points) to 2.4 min (bands at 50 k-points) on 16 vCPUs, summing to 7.2 min.", "r²SCAN+rVV10 single point with density of states (14 atoms, 80 k-points, 640-point k-mesh for the density of states, spin-polarised): 66 s on 16 vCPUs (Intel Xeon).", "r²SCAN+rVV10+SOC single point with density of states (14 atoms, 80 k-points, 640-point k-mesh for the density of states): 17 min on 16 vCPUs (Intel Xeon).", "r²SCAN+rVV10+SOC single point with band energies (14 atoms, 80 k-points, bands at 19 k-points): 2.5 min on 16 vCPUs (AMD EPYC).", "Together these used 25 vCPU-hours."]}}